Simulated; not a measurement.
{"formula": "ScCo2Ge4", "space_group": "Pnma", "property": "relaxed structure and formation energy", "method": {"name": "r²SCAN", "program": "dft", "known_error": "On alloys and other crystals with few anions or none in our tests, it missed measured formation enthalpies by 0.05 eV per atom and volumes by 1.5% on average. Its competing phases and elements may have used any of our builds. Put on one zero, their energies agreed within 0.13 meV per atom in nine of ten, but about one magnetic run in fifty ended in another state."}, "notes": ["A learned potential took the relaxation's first steps, and DFT finished it. No distortion of lower symmetry was looked for, except any that an order of spins or orbitals brings, so the crystal may be unstable against one.", "The hull is built from a list of measured and predicted phases of these elements, in the same method. Most of those were relaxed by a learned potential and then loosely by DFT, which in a few left the potential's cell as it was.", "In our tests the cohesive energies of 22 transition metals missed by 0.4 eV per atom on average, and a compound carries its elements' errors in proportion.", "The states at the Fermi level are averaged over about 0.1 eV.", "A label such as Co1 counts that element's sites, in the structure's order.", "The formation energy is relative to hcp Sc (ferromagnetic in r²SCAN, unlike the real metal; the moments lower that metal by about 40 meV per Sc atom), ferromagnetic fcc Co (lower in r²SCAN than its usual form) and diamond Ge.", "Our list of phases has no other structure of this formula, so none was compared.", "r²SCAN puts the magnetic metals Cr, Fe and Co too low in energy beside many of their compounds, so one that has been made can seem unstable, most of all where that element is among its competing phases. In our tests, the formation energies of CoSb, Co₂P, Zr₂Co, HfCo₂, FeGe, FeSi and Cr₃Si lay about 0.1 to 0.2 eV per atom above measured ones, but those of Pt's alloys with Cr or Fe (CrPt₃, FePt, FePt₃ and Fe₃Pt) lay about as far below."], "values": {"formation_energy_eV_per_atom": -0.3, "energy_above_hull_meV_per_atom": 33, "cohesive_energy_eV_per_atom": 4.44, "band_gap_eV": 0.0, "states_at_fermi_level_per_eV_per_atom": 0.27, "unenhanced_sommerfeld_coefficient_mJ_per_K2_per_mol_of_atoms": 0.64, "density_g_per_cm3": 7.35, "volume_Å3_per_atom": 14.63, "magnetic_order": "none", "dimensions_of_bonding": 3, "is_polar": false, "nearest_neighbours_Å": {"Co–Ge": 2.36, "Sc–Ge": 2.77}, "neighbours": {"Sc": "10 Ge at 2.77 to 3.34 Å and 6 Co (2 at 3.07, 2 at 3.10 and 2 at 3.28 Å)", "Co1 and Co2": "7 Ge at 2.36 to 2.54 Å and 2 Sc at 3.07 to 3.10 Å", "Ge1": "4 Co (1 at 2.40, 1 at 2.41 and 2 at 2.48 Å), 5 Ge (1 at 2.75, 2 at 2.90 and 2 at 2.92 Å) and 1 Sc at 3.34 Å [4 more Ge at 3.27 to 3.33 Å]", "Ge2 and Ge4": "3 Co at 2.36 to 2.44 Å, 4 Ge at 2.74 to 2.87 Å and 3 Sc at 2.77 to 3.00 Å", "Ge3": "4 Co (1 at 2.41, 2 at 2.45 and 1 at 2.54 Å), 5 Ge (1 at 2.74, 2 at 2.83 and 2 at 2.92 Å) and 3 Sc (2 at 2.85 and 1 at 3.15 Å)"}, "shortest_distances_of_other_pairs_Å": {"Sc–Sc": 3.89, "Co–Co": 3.89}, "lowest_mixture_of_other_formulas": [{"formula": "Sc4Co7Ge6", "space_group": "Im-3m", "share_of_atoms": 0.607, "formation_energy_eV_per_atom": -0.536, "structure_is_from": "the Materials Project"}, {"formula": "Ge", "share_of_atoms": 0.321}, {"formula": "CoGe", "space_group": "Pnma", "share_of_atoms": 0.071, "formation_energy_eV_per_atom": -0.104, "structure_is_by_analogy": true}], "energy_above_that_mixture_meV_per_atom": 33}, "structure": {"cell": {"a": 16.304, "b": 3.892, "c": 6.454}, "sites": [["Sc", "4c", 0.1422, 0.25, 0.0043], ["Co", "4c", 0.2122, 0.25, 0.4804], ["Co", "4c", 0.466, 0.25, 0.2498], ["Ge", "4c", 0.0654, 0.25, 0.525], ["Ge", "4c", 0.302, 0.25, 0.7744], ["Ge", "4c", 0.3198, 0.25, 0.1968], ["Ge", "4c", 0.4682, 0.25, 0.6271]], "relaxed_in": "r²SCAN", "before_relaxation": {"source": "a calculated one from the Alexandria database", "space_group": "Pnma", "cell": {"a": 16.44, "b": 3.948, "c": 6.473}, "sites": [["Sc", "4c", 0.1422, 0.25, 0.0048], ["Co", "4c", 0.213, 0.25, 0.482], ["Co", "4c", 0.4657, 0.25, 0.2508], ["Ge", "4c", 0.0661, 0.25, 0.5235], ["Ge", "4c", 0.3036, 0.25, 0.777], ["Ge", "4c", 0.3192, 0.25, 0.1999], ["Ge", "4c", 0.468, 0.25, 0.6295]]}}, "notes_on_the_results": {"notes": ["No lower state came from starting with parallel spins."]}, "run_times": {"relaxation_and_ground_state": ["The learned potential PET-OMat, first guess at the structure, which DFT may not use (28 atoms): 10 s on 4 vCPUs (AMD EPYC).", "r²SCAN single point (28 atoms, 24 k-points, spin-polarised): 62 s on 4 vCPUs (Intel Xeon).", "r²SCAN single point, 4 runs (28 atoms): from 22 s (100 k-points, light settings) to 49 s (100 k-points, spin-polarised, light settings) on 16 vCPUs (Intel Xeon), summing to 2.3 min.", "r²SCAN relaxation (28 atoms, 100 k-points, 5 steps): 36 s on 16 vCPUs (Intel Xeon).", "r²SCAN single point with band energies (28 atoms, 120 k-points, bands at 134 k-points): 57 s on 16 vCPUs (Intel Xeon).", "Together these used 66 vCPU-minutes."]}}